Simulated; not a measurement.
{"formula": "La3IrSb", "space_group": "Pnma", "property": "electric field gradients and quadrupole couplings", "method": {"name": "r²SCAN+rVV10", "program": "dft", "known_error": "These runs use's own PAW data, which differ from the ground state's."}, "notes": ["The gradients are for atoms at rest. Vzz is the tensor's principal value of largest size. A coupling is the size of eQVzz/h, for the isotope's tabulated quadrupole moment Q (Stone, IAEA, INDC(NDS)-0833, 2021). A site's number counts its element's sites in the structure's order.", "Spin–orbit coupling is left out, which can move the gradients at and beside Ir and Sb. In our tests it moved some heavy elements' by next to nothing, and Bi's in Bi₂Se₃ by over half.", "At La1, La2, La3 and Sb, a coarser mesh of k-points may change the gradient by up to a quarter, or by 0.04 × 10²¹ V/m² where it is small."], "caution": "The crystal's structure or ground state is in some doubt; see the notes after the results.", "values": {"sites": {"La1": {"Vzz_1e21_V_per_m2": -3.31, "asymmetry": 0.5, "isotope": "139La", "quadrupole_coupling_size_MHz": 16.5, "highest_NQR_line_MHz": 3.44}, "La2": {"Vzz_1e21_V_per_m2": 11.5, "asymmetry": 0.55, "isotope": "139La", "quadrupole_coupling_size_MHz": 57.3, "highest_NQR_line_MHz": 11.9}, "La3": {"Vzz_1e21_V_per_m2": 15.7, "asymmetry": 0.09, "isotope": "139La", "quadrupole_coupling_size_MHz": 78.0, "highest_NQR_line_MHz": 16.7}, "Ir": {"Vzz_1e21_V_per_m2": 47.2, "asymmetry": 0.08, "Vzz_axis": "towards a neighbouring La", "isotope": "191Ir", "quadrupole_coupling_size_MHz": 931, "highest_NQR_line_MHz": 466}, "Sb": {"Vzz_1e21_V_per_m2": -2.22, "asymmetry": 0.02, "isotope": "121Sb", "quadrupole_coupling_size_MHz": 29.2, "highest_NQR_line_MHz": 8.75}}}, "structure": {"cell": {"a": 8.486, "b": 4.68, "c": 15.293}, "sites": [["La", "4c", 0.0319, 0.25, 0.1], ["La", "4c", 0.1403, 0.25, 0.5069], ["La", "4c", 0.3097, 0.25, 0.7838], ["Ir", "4c", 0.1791, 0.25, 0.938], ["Sb", "4c", 0.4133, 0.25, 0.1786]], "relaxed_in": "r²SCAN+rVV10", "starting_structure": "a guess, made by putting other elements into another crystal's structure, and relaxing or resizing it with learned potentials"}, "ground_state": {"method": "r²SCAN+rVV10", "program": "dft", "energy_above_hull_meV_per_atom": 0, "magnetic_order": "none"}, "notes_on_the_results": {"notes": ["Among the atoms of Ir, Vzz lies along 2 different directions.", "By Löwdin's projections in the DFT code, Ir's d orbitals hold 8.01 electrons, and dxy + dx²−y² − (dxz + dyz)/2 − dz² is +0.09, with z along the axis of Vzz. These counts move charge from anions to cations, so they compare only between sites with like neighbours, and to about 0.03 electron. A positive imbalance makes Vzz more positive, but uneven p orbitals, which aren't counted, often outweigh it.", "The gradient at Ir is less sure than the known error says.", "The remaining notes are on the crystal's structure and ground state.", "Learned potentials relaxed some other structures of this formula and put them higher, and DFT didn't calculate them, so one may still be lower."]}, "run_times": {"this_property": ["r²SCAN+rVV10 single point with electric field gradients (20 atoms, 300 k-points): 6.2 min on 4 vCPUs (Intel Xeon).", "r²SCAN+rVV10 single point with electric field gradients on a coarser k-mesh as a check (20 atoms, 162 k-points): 2.3 min on 4 vCPUs (Intel Xeon).", "r²SCAN+rVV10 single point (20 atoms, 162 k-points): 35 s on 16 vCPUs (AMD EPYC).", "Together these used 43 vCPU-minutes."]}}